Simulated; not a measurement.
{"formula": "Ba2InAl", "space_group": "Imm2", "property": "relaxed structure and formation energy", "method": {"name": "r²SCAN", "program": "dft", "known_error": "On alloys and other crystals with few anions or none in our tests, it missed measured formation enthalpies by 0.05 eV per atom and volumes by 1.5% on average. Its competing phases and elements may have used any of our builds. Put on one zero, their energies agreed within 0.13 meV per atom in nine of ten, but about one magnetic run in fifty ended in another state."}, "notes": ["The hull is built from a list of measured and predicted phases of these elements, in the same method. Most of those were relaxed by a learned potential and then loosely by DFT, which in a few left the potential's cell as it was.", "The states at the Fermi level are averaged over about 0.1 eV.", "A label such as Ba1 counts that element's sites, in the structure's order.", "The formation energy is relative to bcc Ba, tetragonal In and fcc Al.", "Our list of phases has no other structure of this formula, so none was compared."], "structure": {"cell": {"a": 4.539, "b": 5.838, "c": 10.716}, "sites": [["Ba", "2a", 0, 0, 0], ["Ba", "2b", 0, 0.5, 0.1849], ["In", "2a", 0, 0, 0.4107], ["Al", "2b", 0, 0.5, 0.7707]], "relaxed_in": "r²SCAN", "before_relaxation": {"source": "a calculated one from the Alexandria database", "space_group": "Imm2", "cell": {"a": 4.231, "b": 5.845, "c": 11.601}, "sites": [["Ba", "2a", 0, 0, 0], ["Ba", "2b", 0, 0.5, 0.1914], ["In", "2a", 0, 0, 0.4192], ["Al", "2b", 0, 0.5, 0.7595]]}}, "values": {"formation_energy_eV_per_atom": -0.365, "energy_above_hull_meV_per_atom": 69, "cohesive_energy_eV_per_atom": 2.88, "band_gap_eV": 0.0, "states_at_fermi_level_per_eV_per_atom": 0.66, "unenhanced_sommerfeld_coefficient_mJ_per_K2_per_mol_of_atoms": 1.56, "density_g_per_cm3": 4.87, "volume_Å3_per_atom": 35.5, "magnetic_order": "none", "dimensions_of_bonding": 3, "is_polar": true, "nearest_neighbours_Å": {"In–Al": 2.72, "Ba–Ba": 3.53}, "neighbours": {"Ba1": "4 Ba (2 at 3.53 and 2 at 4.07 Å), 4 Al (2 at 3.68 and 2 at 3.82 Å) and 4 In at 3.82 Å", "Ba2": "4 Ba (2 at 3.53 and 2 at 4.07 Å), 4 In (2 at 3.71 and 2 at 3.79 Å) and 4 Al at 3.81 Å", "In": "2 Al at 2.72 Å (113° apart) and 8 Ba (2 at 3.71, 2 at 3.79 and 4 at 3.82 Å)", "Al": "2 In at 2.72 Å (113° apart) and 8 Ba (2 at 3.68, 4 at 3.81 and 2 at 3.82 Å)"}, "lowest_mixture_of_other_formulas": [{"formula": "Ba5InAl5", "space_group": "P-6m2", "share_of_atoms": 0.55, "formation_energy_eV_per_atom": -0.355, "structure_is_from": "OQMD"}, {"formula": "BaIn", "space_group": "Cmcm", "share_of_atoms": 0.335, "formation_energy_eV_per_atom": -0.579, "structure_is_from": "the Materials Project"}, {"formula": "Ba28In11", "space_group": "Imm2", "share_of_atoms": 0.115, "formation_energy_eV_per_atom": -0.395, "structure_is_by_analogy": true}], "energy_above_that_mixture_meV_per_atom": 69}, "notes_on_the_results": {"notes": ["DFT reaches this structure both by itself and after a learned potential has taken the relaxation's first steps. No distortion of lower symmetry was looked for, except any that an order of spins or orbitals brings, so the crystal may be unstable against one.", "No lower state came from starting with parallel or opposed spins."]}, "run_times": {"relaxation_and_ground_state": ["The learned potential PET-MAD, first guess at the structure, which DFT may not use (4 atoms): 9 s on 4 vCPUs (Intel Xeon).", "r²SCAN single point, 10 runs: from 7 s (4 atoms, 240 k-points, light settings) to 30 s (8 atoms, 120 k-points, spin-polarised, light settings) on 4 vCPUs, summing to 2.9 min.", "r²SCAN relaxation, 4 runs (4 atoms): from 8 s (120 k-points, 2 steps) to 19 s (256 k-points, 5 steps) on 4 vCPUs (AMD EPYC), summing to 54 s.", "r²SCAN relaxation (4 atoms, 1,944 k-points, 6 steps): 19 s on 16 vCPUs (AMD EPYC).", "r²SCAN single point with band energies (4 atoms, 320 k-points, bands at 307 k-points): 28 s on 4 vCPUs (AMD EPYC).", "Together these used 23 vCPU-minutes."]}}